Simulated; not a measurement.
{"formula": "LiTa3O8", "space_group": "C2/c", "property": "core-level binding energy in X-ray photoemission", "of": {"line": "Ta 4f7/2"}, "method": {"name": "HSE06 without the valence electrons' spin–orbit coupling, with a core electron taken out of one atom in a supercell of 48 atoms, and the valence electrons relaxed (ΔSCF)", "program": "dft", "known_error": "In our tests without moments, this calculation in HSE06 put 15 measured lines of elements past Ti too low by 0.4 to 2.8 eV, so only differences between one element's crystals should be set against measurements."}, "notes": ["The hole leaves the supercell charged. The DFT code adds 0.54 eV for its periodic images, with the electrons' permittivity of 4.5 to 5.0 that it gives in r²SCAN.", "Counted from the valence band's top, an energy tells as much of that top as of the atom's charge, and a spectrum that is counted from the Fermi level would lie higher.", "By the DFT code's own estimate, its PAW data for the atom with the hole could move these energies by up to 0.25 eV.", "The sites of Ta are numbered as the structure lists them, and a value without a site is the mean over its atoms.", "The energies are the calculation's own, with no measured line to set their scale. In the supercell, the DFT code's search for a lower state of the electrons was off. Satellites, vibrations and surfaces are left out.", "The remaining notes are on the crystal's structure and ground state.", "In a wide-gap oxide of Ti, V, Nb, Ta, Mo or W, the gap in r²SCAN is typically 0 to 15% below the measured edge of absorption, by our tests."], "caution": "The crystal's structure or ground state is in some doubt; see the notes after the results.", "structure": {"cell": {"a": 9.429, "b": 11.564, "c": 5.044, "beta": 90.94}, "sites": [["Li", "4e", 0, 0.1572, 0.25], ["Ta", "4e", 0, 0.6692, 0.25], ["Ta", "8f", 0.2406, 0.0868, 0.7463], ["O", "8f", 0.1167, 0.197, 0.6048], ["O", "8f", 0.1165, 0.3219, 0.0754], ["O", "8f", 0.1325, 0.4366, 0.5818], ["O", "8f", 0.1461, 0.0491, 0.064]], "relaxed_in": "r²SCAN", "starting_structure": "a calculated one from the Materials Project"}, "values": {"binding_energy_from_the_valence_band_top_eV": 22.59, "binding_energy_from_the_valence_band_top_by_site_eV": {"Ta1": 22.77, "Ta2": 22.5}, "counted_from": "the valence band's top"}, "ground_state": {"method": "r²SCAN", "program": "dft", "energy_above_hull_meV_per_atom": 0, "magnetic_order": "none"}, "notes_on_the_results": {"notes": ["The same calculation in plain r²SCAN gives a mean of 23.69 eV. Part of that difference is the core's own, and alike in all of the element's crystals.", "The remaining notes are on the crystal's structure and ground state.", "Learned potentials relaxed some other structures of this formula and put them higher, and DFT didn't calculate them, so one may still be lower."]}, "run_times": {"this_property": ["HSE06 single point (24 atoms, 16 k-points): 39 s on 16 vCPUs (AMD EPYC).", "r²SCAN DFPT permittivity and Born charges with their ground state (24 atoms, 36 k-points, 288-point k-mesh for the field's response in a reduced basis): 3.0 min on 16 vCPUs (AMD EPYC).", "pydefect, image-charge correction: 1 s on 4 vCPUs (AMD EPYC).", "HSE06 ΔSCF core-level binding energy from a ground state and a spin-polarised core-hole run, 2 runs (48 atoms, 2×2×2 k-mesh): 4.2 to 9.2 min each on 16 vCPUs (AMD EPYC).", "r²SCAN single point (24 atoms, 16 k-points): 5 s on 4 vCPUs (AMD EPYC).", "r²SCAN ΔSCF core-level binding energy from a ground state and a spin-polarised core-hole run, 2 runs (48 atoms, 2×2×2 k-mesh): 16 to 23 s each on 16 vCPUs (AMD EPYC).", "Together these used 4.7 vCPU-hours."]}}